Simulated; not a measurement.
{"formula": "KCdPuTe3", "space_group": "Cmcm", "property": "effective masses", "method": {"name": "r²SCAN+rVV10 without spin–orbit coupling or phonons, as the bare bands' conductivity masses, averaged over each edge's carriers at 300 K", "program": "The DFT code and BoltzTraP2 26.3.1", "known_error": "We have no test on magnets or on bands as narrow as its electrons', whose masses depend strongly on the functional, and whose real carriers often hop as small polarons."}, "notes": ["A carrier's mass is the harmonic mean over directions.", "The distance to the next band is the least at one k-point, among the states within 0.1 eV of the edge.", "A density-of-states mass is that of one band with both spins which would hold as many carriers.", "The moments are held in their order, which a real crystal may have lost at 300 K. Another order, even of nearly the same energy, can halve or double a heavy mass.", "Values are capped at 50 mₑ. A heavier mass is only rough, and the interpolation's noise can make it far too light.", "In reality an actinide's 5f bands are much changed by spin–orbit coupling and by correlation, which are left out, so the figures for any edge that is made of them are only a rough guide.", "Coordinates of k are in the reciprocal axes of the conventional cell.", "The remaining notes are on the crystal's structure and ground state.", "A partly filled 5f shell has several states in r²SCAN, and a calculation can end in one that is up to 0.1 eV per atom above the lowest, with another gap and another ranking of the magnetic orders.", "r²SCAN+rVV10 can choose the wrong magnetic order, or give one to a crystal that really has none."], "caution": "Some of these results are doubtful; see the notes after them.", "values": {"electron_mass_mₑ": 4.5, "electron_masses_by_direction_mₑ": {"along c": 1.9, "along a": 6.6, "along b": "over 50"}, "electron_density_of_states_mass_mₑ": 4.8, "effective_density_of_conduction_states_at_300_K_per_cm3": 2.6e+20, "conduction_bottom_at": "zone-boundary point k = (0.5, 0.5, 0)", "distance_to_the_next_conduction_band_of_its_spin_eV": 0.01, "distance_to_the_conduction_bottom_of_the_other_spin_eV": 1.21, "hole_mass_mₑ": 0.62, "hole_masses_by_direction_mₑ": {"along c": 0.35, "along a": 0.79, "along b": 1.4}, "hole_density_of_states_mass_mₑ": 0.42, "effective_density_of_valence_states_at_300_K_per_cm3": 6.8e+18, "valence_top_at": "Γ", "distance_to_the_next_valence_band_of_its_spin_eV": 0.2, "distance_to_the_valence_top_of_the_other_spin_eV": 0.65}, "structure": {"cell": {"a": 4.529, "b": 15.479, "c": 11.875}, "sites": [["K", "4c", 0, 0.2455, 0.25], ["Cd", "4c", 0, 0.5356, 0.25], ["Pu", "4a", 0, 0, 0], ["Te", "4c", 0, 0.9216, 0.25], ["Te", "8f", 0, 0.3642, 0.5546]], "relaxed_in": "r²SCAN+rVV10", "starting_structure": "a calculated one from the Alexandria database"}, "ground_state": {"method": "r²SCAN+rVV10", "program": "dft", "energy_above_hull_meV_per_atom": 4, "magnetic_order": "ferromagnetic", "kind_of_order_is_decided_in_this_method": false}, "notes_on_the_results": {"notes": ["Electrons, whose edge lies at the zone-boundary point k = (0.5, 0.5, 0): 1.95 mₑ along c, 6.56 along a and 290 along b, with a harmonic mean of 4.48. Their density-of-states mass, that of one band with both spins which would hold as many carriers as all their valleys do, is 4.78 mₑ. At the edge's own wavevector, the next band of its spin lies 0.13 eV higher. Among the states within 0.1 eV of the edge, that vertical distance falls to about 0.01 eV. The other spin's edge lies about 1.21 eV higher.", "The gap of these bands, 0.42 eV, is well under HSE06's, 1.66, so their edges may be other states than the real ones, or have other shapes.", "The remaining notes are on the crystal's structure and ground state.", "The ground state's moments on plutonium are the spins alone, without the orbital moments that spin–orbit coupling brings. The real moments on plutonium, and their order, may be quite different, or they may vanish.", "The magnetic order is undecided, since the lowest states are too close to rank with confidence.", "The gap depends on the order: in r²SCAN+rVV10 and on the same k-points, another state, with opposed spins and no net moment, has a gap that is 0.10 eV wider.", "In r²SCAN+rVV10, a gap as narrow as this crystal's is often half the real one, or less."]}, "run_times": {"this_property": ["r²SCAN+rVV10 single point with band energies, 7 runs (12 atoms, 96 k-points, spin-polarised): from 49 s (bands at 1 k-point) to 1.7 min (bands at 320 k-points) on 16 vCPUs (AMD EPYC), summing to 9.1 min.", "BoltzTraP2, band interpolation and Boltzmann transport (12 atoms, 10 bands, 625 irreducible k-points): 19 s on 4 vCPUs (AMD EPYC).", "Together these used 2.4 vCPU-hours."]}}